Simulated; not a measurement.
{"formula": "ZrNCl", "space_group": "R-3m", "property": "vacancy", "of": {"defect": "N vacancy", "charge": 0}, "method": {"name": "r²SCAN+rVV10 supercell, relaxed in a fixed cell", "program": "our DFT code", "known_error": "In 25 pure metals the vacancy's energy was 0.3 eV from the measured one on average and up to 1.1 eV off, and five vacancies other than O's in compounds with a gap were 0.2 to 1.1 eV too low; no alloy or metallic compound was checked, and of magnetic compounds only two oxides, whose O vacancies were 0.3 and 0.9 eV too high."}, "notes": ["It is in a supercell of 72 atoms that repeats every 10.8 Å.", "In the compound the chemical potential of N is at most its element's, and wherever it is lower, the vacancy costs less by as much.", "This functional tends to spread electrons that may really be localised, with a distortion and a deep level, and no starting structure was made to localise a single one.", "Only the neutral defect was calculated, though in a crystal with a gap a charged one may cost less.", "The remaining notes are on the crystal's structure and ground state.", "The gap in r²SCAN+rVV10 is typically 20 to 30% too narrow, by our tests."], "caution": "The crystal's structure or ground state is in some doubt; see the notes after the results.", "values": {"formation_energy_with_its_atom_put_in_its_element_eV": 3.52, "the_same_with_no_atom_moved_eV": 4.03, "element_as": "N₂ molecules", "change_of_net_moment_muB": null}, "structure": {"cell": {"a": 3.605, "c": 27.67}, "sites": [["Zr", "6c", 0, 0, 0.1193], ["N", "6c", 0, 0, 0.1976], ["Cl", "6c", 0, 0, 0.3876]], "relaxed_in": "r²SCAN+rVV10", "starting_structure": "a measured one from the Crystallography Open Database"}, "ground_state": {"method": "r²SCAN+rVV10", "program": "our DFT code", "energy_above_hull_meV_per_atom": 0, "magnetic_order": "none"}, "repeats": [{"of": "a vacancy", "report": ["Where the record gives no value, any figure that this repeat has for it isn't a value either.", "Vacancy of N, by VASP in r²SCAN+rVV10, with the atoms where our DFT code left them: 3.52 eV, against N₂ molecules. VASP was run without spin, since the first relaxation ended with no moment, so it doesn't check the moment.", "It ran on the relaxation's k-points, where it gave 3.58 eV, and takes the first calculation's correction for finer ones and for band filling. Its own bands weren't checked for crowding by electrons or holes.", "The repeat keeps the first calculation's atoms and supercell, so it doesn't show whether a lower form was missed, or test the supercell's size. In so small a cell, the energy can still lie 0.5 eV from a lone defect's."]}], "notes_on_the_results": {"notes": ["Relaxing moves the nearest atoms: 4 Zr by 0.02 to 0.14 Å outwards.", "It has no moment in this cell, where both spins share an odd number of electrons equally, though a lone vacancy would have at least one unpaired. The crystal's gap in r²SCAN+rVV10 is 2.04 eV, and the vacancy leaves 2.0 electrons in it, about 0.7 eV above the valence band, and 1.0 electrons in the conduction band or near it. Electrons or holes crowd the band of so small a cell, and an estimate of that, 0.07 eV, has been taken off the energy. Even so, the vacancy's energy can lie 0.5 eV from a lone one's.", "A learned potential (PET-OMat) gave DFT its first guess, and found no other low minimum by pushing the atoms around this vacancy.", "The remaining notes are on the crystal's structure and ground state.", "Learned potentials relaxed some other structures of this formula and put them higher, and DFT didn't calculate them, so one may still be lower."]}, "run_times": {"this_property": ["The learned potential PET-OMat, relaxations of a supercell with a vacancy (71 atoms, 1 defect position): 33 s on 16 vCPUs (Intel Xeon).", "Our DFT code, r²SCAN+rVV10 relaxation in a fixed cell, 2 runs (8 k-points): 48 s (72 atoms, 4 steps) and 72 s (71 atoms, 5 steps) on 16 vCPUs (Intel Xeon).", "Our DFT code, r²SCAN+rVV10 single point, 4 runs (71 atoms): from 30 s (8 k-points) to 1.8 min (8 k-points, spin-polarised) on 16 vCPUs (Intel Xeon), summing to 4.7 min.", "Our DFT code, r²SCAN+rVV10 single point, 2 runs (6 atoms): 13 s (96 k-points) and 19 s (324 k-points) on 4 vCPUs (Intel Xeon).", "Together these used 2.0 vCPU-hours.", "Its runs, timed or not, include those on the perfect crystal, but not any shared ones behind its element's energy."]}}